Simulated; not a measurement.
{"material": "Zn on ZnTe(001)", "family": "semiconductors under one contact", "design": {"semiconductor": "ZnTe", "face": "(001)", "contact": "Zn"}, "name": "Zn on ZnTe(001)", "semiconductor": "ZnTe", "semiconductor_face": "(001)", "contact": "Zn", "contact_structure": "hcp", "contact_space_group": "P6_3/mmc", "spin": "none, so any magnetic order is left out", "terminating_element": null, "segregated_element": null, "method": "Periodic cells of alternating semiconductor and contact, each with two interfaces and its own orientation of the contact, which takes the strain. The learned potential PET-MAD chose each cell's endings and arrangement. Our DFT code then relaxed all but the semiconductor's middle in r²SCAN (PAW, 480 eV). A barrier joins r²SCAN's Fermi level to the bulk's HSE06 band edges through the electrostatic potential in that middle, with spin–orbit coupling in the valence edge. It and the interface energy are means of the cell's two interfaces. The interface energy is against the bulk semiconductor and the strained contact, whose strain energy is the learned potential's, at the chemical potentials given, and against the pure element for any added atoms. A relaxation has settled once its forces are under 0.12 eV/Å and the next step promises under 0.03 eV, or once they are under 0.35 eV/Å and two steps have gained under 0.03 eV.", "check_against_measurements": {"summary": "The calculated electron barriers were compared with 84 published values, for cleanly laid metals and a few silicides on 16 semiconductors, and their difference between two semiconductors under one contact was 0.42 eV off (root mean square), or 0.38 eV without two partly finished cases. Diamond, SiC, GaN and ZnO were then set aside, as their barriers had been 0.6 to 1.2 eV off in separate checks of changing the contact, and on the other eleven it was 0.30 eV off, against 0.58 eV for predicting none, with barriers that were 0.16 eV too low on average, and nearly 0.4 eV on ZnS, ZnTe and CdTe. The difference between two contacts on one III–V crystal was worse than predicting none, and so was that between two nitrides or other such compounds on Si or Ge. On Ge, counting a later comparison, six of the seven contacts that were calculated under 0.35 eV measure 0.49 to 0.60. The ordered alloys, InAs, GaSb, AlSb, AlP, BP, BAs, BeTe, CdSe, the polar faces of CdS, compound contacts on any of these but Si and Ge, hole barriers, interface energies and the effect of changing the face are unchecked.", "properties": {"electron barrier": {"bar": "missed, with an error in a change of 0.42 eV, against a bar of 0.40 and 1.50 for predicting no change, once two partly finished cases are counted", "least_change_taken_as_resolved": "0.45 eV"}}, "failed": {"a barrier's change between two contacts on one III–V crystal": "an error in a change of 0.22 eV, against a bar of 0.40 and 0.17 for predicting no change", "a barrier's change between two nitrides or other such compounds on Si or Ge": "an error in a change of 0.36 eV, against a bar of 0.40 and 0.26 for predicting no change"}}, "notes": ["every interface is clean and at 0 K; the search lets the outer 3 to 4 Å of each crystal mix, which for a reactive metal can take up most or all of the contact, as that may be only 11 Å thick", "the search is short and can miss the lowest arrangement, and the barriers have no image lowering or band bending", "the k-mesh is shifted to leave out the zone's centre, so states at a band's very edge aren't sampled; a negative barrier means that the Fermi level lies in the band, and its size is rough", "VASP supplied the band edges' small steps from the k-mesh to the true extrema, and the spin–orbit shift"], "caution": "Some of these results are doubtful; see the notes after them.", "electron_barrier_eV": 0.97, "hole_barrier_eV": 0.99, "hse06_band_gap_eV": 1.96, "interface_energy_J_per_m2": 0.69, "values_are": "means over the cells", "cells_without_a_result": 0, "barrier_standard_error_eV": 0.08, "barrier_standard_error_is": "from the 0.14 eV by which such a contact's cells usually scatter", "chemical_potentials_against_the_elements_eV": {"Zn": 0.0, "Te": -1.14}, "cells": [{"contact_face": "(0001)", "contact_strains_percent": [-1.3, -5.0], "area_angstrom2": 112.2, "formula": "Te48Zn194", "electron_barrier_eV": 0.98, "hole_barrier_eV": 0.98, "interface_energy_J_per_m2": 0.58, "k_mesh": [4, 2, 1], "largest_force_eV_per_angstrom": 0.06, "relaxation_settled": true, "thickest_mixed_layer_angstrom": 0.0, "contact_atoms": 140, "contact_atoms_over_3.6_angstrom_from_the_semiconductors": 103, "structure_from_the_learned_potential": {"lattice_angstrom": [[8.647, 0.0, 0.0], [0.0, 12.971, 0.0], [0.114, -2.18, 45.041]], "species": ["Zn", "Zn", "Zn", "Zn", "Zn", "Zn", "Zn", "Zn", "Zn", "Zn", "Zn", "Zn", "Zn", "Zn", "Zn", "Zn", "Zn", "Zn", "Zn", "Zn", "Zn", "Zn", "Zn", "Zn", "Zn", "Zn", "Zn", "Zn", "Zn", "Zn", "Zn", "Zn", "Zn", "Zn", "Zn", "Zn", "Zn", "Zn", "Zn", "Zn", "Zn", "Zn", "Zn", "Zn", "Zn", "Zn", "Te", "Te", "Te", "Te", "Te", "Te", "Zn", "Zn", "Zn", "Zn", "Zn", "Zn", "Te", "Te", "Te", "Te", "Te", "Te", "Zn", "Zn", "Zn", "Zn", "Zn", "Zn", "Te", "Te", "Te", "Te", "Te", "Te", "Zn", "Zn", "Zn", "Zn", "Zn", "Zn", "Te", "Te", "Te", "Te", "Te", "Te", "Zn", "Zn", "Zn", "Zn", "Zn", "Zn", "Te", "Te", "Te", "Te", "Te", "Te", "Zn", "Zn", "Zn", "Zn", "Zn", "Zn", "Te", "Te", "Te", "Te", "Te", "Te", "Zn", "Zn", "Zn", "Zn", "Zn", "Zn", "Te", "Te", "Te", "Te", "Te", "Te", "Zn", "Zn", "Zn", "Zn", "Zn", "Zn", "Te", "Te", "Te", "Te", "Te", "Te", "Zn", "Zn", "Zn", "Zn", "Zn", "Zn", "Zn", "Zn", "Zn", "Zn", "Zn", "Zn", "Zn", "Zn", "Zn", "Zn", "Zn", "Zn", "Zn", "Zn", "Zn", "Zn", "Zn", "Zn", "Zn", "Zn", "Zn", "Zn", "Zn", "Zn", "Zn", "Zn", "Zn", "Zn", "Zn", "Zn", "Zn", "Zn", "Zn", "Zn", "Zn", "Zn", "Zn", "Zn", "Zn", "Zn", "Zn", "Zn", "Zn", "Zn", "Zn", "Zn", "Zn", "Zn", "Zn", "Zn", "Zn", "Zn", "Zn", "Zn", "Zn", "Zn", "Zn", "Zn", "Zn", "Zn", "Zn", "Zn", "Zn", "Zn", "Zn", "Zn", "Zn", "Zn", "Zn", "Zn", "Zn", "Zn", "Zn", "Zn", "Zn", "Zn", "Zn", "Zn", "Zn", "Zn", "Zn", "Zn", "Zn", "Zn", "Zn", "Zn", "Zn", "Zn", "Zn", "Zn", "Zn", "Zn", "Zn", "Zn", "Zn", "Zn", "Zn", "Zn", "Zn", "Zn"], "cartesian_positions_angstrom": [[2.757, 12.134, -16.325], [2.755, 9.524, -16.336], [2.811, 4.345, -16.384], [7.139, 4.344, -16.354], [7.047, 9.537, -16.258], [4.89, 0.433, -16.747], [4.89, 8.26, -16.74], [0.576, 10.829, -16.336], [7.045, 12.121, -16.261], [0.621, 5.68, -16.163], [0.622, 3.02, -16.254], [0.56, 8.217, -16.763], [0.56, 0.462, -16.752], [4.95, 5.658, -16.341], [2.798, 1.717, -16.122], [4.947, 3.026, -16.265], [7.108, 1.709, -16.096], [2.803, 6.97, -16.112], [7.104, 6.979, -16.105], [4.844, 10.829, -15.842], [2.193, 10.827, -14.017], [2.174, 3.058, -13.942], [6.466, 3.052, -13.917], [2.175, 5.63, -13.915], [6.54, 10.829, -13.888], [6.471, 5.63, -13.922], [0.032, 12.158, -13.783], [6.504, 8.241, -13.683], [2.177, 8.238, -13.701], [2.181, 0.45, -13.74], [0.032, 9.499, -13.805], [-0.008, 4.335, -13.657], [4.318, 4.348, -13.458], [4.349, 9.527, -13.286], [4.324, 1.752, -13.343], [0.017, 1.757, -13.237], [4.343, 12.13, -13.297], [4.33, 6.941, -13.435], [0.017, 6.925, -13.229], [6.494, 0.444, -13.703], [2.101, 2.128, -11.552], [2.014, 6.532, -11.519], [6.736, 6.528, -11.511], [6.675, 2.129, -11.526], [2.953, 10.818, -11.427], [5.741, 10.816, -11.379], [2.155, 4.322, -9.989], [2.179, 12.955, -9.957], [6.497, 4.326, -9.989], [2.18, 8.679, -9.95], [6.476, 8.661, -9.928], [6.476, -0.002, -9.931], [0.003, 4.323, -8.406], [4.324, 4.328, -8.434], [0.009, 12.94, -8.398], [0.007, 8.685, -8.393], [4.322, 8.615, -8.369], [4.32, 0.036, -8.372], [4.322, 2.193, -6.882], [4.322, 6.46, -6.879], [4.323, 10.812, -6.888], [0.002, 2.154, -6.9], [0.003, 6.496, -6.901], [8.65, 10.813, -6.865], [6.486, 10.809, -5.35], [6.486, 2.162, -5.35], [6.486, 6.486, -5.35], [2.162, 10.809, -5.35], [2.162, 2.162, -5.35], [2.162, 6.486, -5.35], [6.486, 12.971, -3.822], [6.486, 4.324, -3.822], [6.486, 8.647, -3.822], [2.162, 12.971, -3.822], [2.162, 4.324, -3.822], [2.162, 8.647, -3.822], [0.0, 8.647, -2.293], [0.0, 0.0, -2.293], [0.0, 4.324, -2.293], [4.324, 8.647, -2.293], [4.324, 0.0, -2.293], [4.324, 4.324, -2.293], [0.0, 10.809, -0.764], [0.0, 2.162, -0.764], [0.0, 6.486, -0.764], [4.324, 10.809, -0.764], [4.324, 2.162, -0.764], [4.324, 6.486, -0.764], [2.162, 6.486, 0.764], [2.162, 10.809, 0.764], [2.162, 2.162, 0.764], [6.486, 6.486, 0.764], [6.486, 10.809, 0.764], [6.486, 2.162, 0.764], [2.162, 8.647, 2.293], [2.162, 12.971, 2.293], [2.162, 4.324, 2.293], [6.486, 8.647, 2.293], [6.486, 12.971, 2.293], [6.486, 4.324, 2.293], [4.324, 4.324, 3.822], [4.324, 8.647, 3.822], [4.324, 0.0, 3.822], [8.647, 4.324, 3.822], [8.647, 8.647, 3.822], [8.647, 0.0, 3.822], [4.324, 6.486, 5.35], [4.324, 10.809, 5.35], [4.324, 2.162, 5.35], [8.647, 6.486, 5.35], [8.647, 10.809, 5.35], [8.647, 2.162, 5.35], [6.486, 2.162, 6.877], [6.485, 6.485, 6.863], [6.486, 10.808, 6.863], [2.162, 2.163, 6.877], [2.162, 6.484, 6.863], [2.162, 10.808, 6.864], [2.152, 8.645, 8.382], [6.475, 8.645, 8.382], [2.163, 12.966, 8.412], [6.488, 12.965, 8.413], [2.164, 4.329, 8.417], [6.487, 4.328, 8.416], [8.636, 8.646, 9.886], [4.312, 8.646, 9.885], [4.328, 12.95, 9.926], [0.004, 12.95, 9.927], [0.004, 4.342, 9.931], [4.329, 4.34, 9.93], [8.628, 10.776, 11.483], [4.306, 10.777, 11.483], [4.286, 2.157, 11.467], [8.608, 2.158, 11.467], [8.633, 6.517, 11.487], [4.311, 6.517, 11.485], [6.447, 10.082, 12.922], [2.125, 10.093, 12.922], [2.133, 7.203, 12.924], [6.455, 7.214, 12.924], [6.439, 2.161, 13.039], [2.115, 2.159, 13.036], [7.382, 8.655, 14.829], [3.06, 8.655, 14.825], [7.388, 11.253, 15.182], [3.064, 11.253, 15.18], [7.403, 3.482, 15.135], [3.08, 3.482, 15.132], [7.403, 0.857, 15.146], [3.08, 0.857, 15.145], [3.064, 6.057, 15.205], [7.387, 6.056, 15.206], [5.224, 4.775, 15.227], [0.9, 4.774, 15.235], [0.9, 12.537, 15.237], [5.224, 12.536, 15.232], [0.867, 7.364, 15.343], [5.19, 7.363, 15.356], [5.19, 9.947, 15.355], [5.218, 2.171, 15.329], [0.867, 9.946, 15.347], [0.894, 2.17, 15.325], [6.04, 8.654, 17.487], [1.714, 8.653, 17.483], [5.982, 3.474, 17.606], [1.658, 0.865, 17.606], [5.981, 0.864, 17.605], [1.658, 3.472, 17.607], [5.986, 6.058, 17.678], [5.988, 11.25, 17.674], [1.661, 6.059, 17.669], [1.663, 11.249, 17.666], [3.828, 2.168, 18.12], [8.152, 2.168, 18.12], [3.852, 9.946, 18.134], [8.178, 9.946, 18.14], [8.16, 12.547, 18.15], [8.16, 4.762, 18.15], [3.835, 4.762, 18.146], [8.179, 7.361, 18.144], [3.835, 12.545, 18.145], [3.852, 7.361, 18.139], [7.239, 0.876, 20.34], [2.908, 0.874, 20.329], [0.784, 2.167, 20.942], [7.236, 3.462, 20.335], [5.102, 2.167, 20.884], [2.909, 3.464, 20.336], [0.782, 4.758, 20.898], [7.235, 6.06, 20.348], [5.106, 4.755, 20.943], [2.914, 6.057, 20.35], [0.777, 7.361, 20.911], [7.221, 8.654, 20.296], [5.098, 7.359, 20.875], [2.894, 8.654, 20.29], [0.777, 9.946, 20.891], [7.235, 11.249, 20.345], [5.099, 9.946, 20.897], [2.916, 11.25, 20.347], [0.784, 12.548, 20.91], [5.106, 12.55, 20.927], [7.586, 12.549, 22.922], [3.266, 12.548, 22.944], [1.139, 0.867, 23.551], [7.592, 2.168, 22.992], [5.461, 0.87, 23.55], [3.27, 2.168, 22.952], [1.135, 3.469, 23.544], [7.584, 4.758, 22.911], [5.462, 3.466, 23.556], [3.268, 4.76, 22.963], [1.136, 6.057, 23.493], [7.593, 7.358, 22.965], [5.462, 6.06, 23.512], [3.275, 7.359, 22.937], [1.142, 8.655, 23.535], [7.591, 9.948, 22.943], [5.462, 8.653, 23.546], [3.274, 9.95, 22.952], [1.134, 11.249, 23.49], [5.462, 11.248, 23.513], [6.759, 0.86, 26.357], [2.426, 0.861, 26.342], [0.246, 2.165, 25.752], [6.758, 3.468, 26.347], [4.574, 2.164, 25.752], [2.426, 3.468, 26.337], [0.258, 4.754, 25.724], [6.81, 6.053, 26.387], [4.596, 4.754, 25.738], [2.482, 6.042, 26.332], [0.261, 7.344, 25.698], [6.765, 8.651, 26.285], [4.599, 7.35, 25.744], [2.431, 8.651, 26.248], [0.262, 9.959, 25.702], [6.808, 11.249, 26.383], [4.6, 9.953, 25.737], [2.484, 11.258, 26.334], [0.259, 12.546, 25.721], [4.595, 12.55, 25.739]]}, "structure_relaxed_in_r2scan": {"lattice_angstrom": [[8.647, 0.0, 0.0], [0.0, 12.971, 0.0], [-0.018, -2.181, 45.162]], "species": ["Zn", "Zn", "Zn", "Zn", "Zn", "Zn", "Zn", "Zn", "Zn", "Zn", "Zn", "Zn", "Zn", "Zn", "Zn", "Zn", "Zn", "Zn", "Zn", "Zn", "Zn", "Zn", "Zn", "Zn", "Zn", "Zn", "Zn", "Zn", "Zn", "Zn", "Zn", "Zn", "Zn", "Zn", "Zn", "Zn", "Zn", "Zn", "Zn", "Zn", "Zn", "Zn", "Zn", "Zn", "Zn", "Zn", "Te", "Te", "Te", "Te", "Te", "Te", "Zn", "Zn", "Zn", "Zn", "Zn", "Zn", "Te", "Te", "Te", "Te", "Te", "Te", "Zn", "Zn", "Zn", "Zn", "Zn", "Zn", "Te", "Te", "Te", "Te", "Te", "Te", "Zn", "Zn", "Zn", "Zn", "Zn", "Zn", "Te", "Te", "Te", "Te", "Te", "Te", "Zn", "Zn", "Zn", "Zn", "Zn", "Zn", "Te", "Te", "Te", "Te", "Te", "Te", "Zn", "Zn", "Zn", "Zn", "Zn", "Zn", "Te", "Te", "Te", "Te", "Te", "Te", "Zn", "Zn", "Zn", "Zn", "Zn", "Zn", "Te", "Te", "Te", "Te", "Te", "Te", "Zn", "Zn", "Zn", "Zn", "Zn", "Zn", "Te", "Te", "Te", "Te", "Te", "Te", "Zn", "Zn", "Zn", "Zn", "Zn", "Zn", "Zn", "Zn", "Zn", "Zn", "Zn", "Zn", "Zn", "Zn", "Zn", "Zn", "Zn", "Zn", "Zn", "Zn", "Zn", "Zn", "Zn", "Zn", "Zn", "Zn", "Zn", "Zn", "Zn", "Zn", "Zn", "Zn", "Zn", "Zn", "Zn", "Zn", "Zn", "Zn", "Zn", "Zn", "Zn", "Zn", "Zn", "Zn", "Zn", "Zn", "Zn", "Zn", "Zn", "Zn", "Zn", "Zn", "Zn", "Zn", "Zn", "Zn", "Zn", "Zn", "Zn", "Zn", "Zn", "Zn", "Zn", "Zn", "Zn", "Zn", "Zn", "Zn", "Zn", "Zn", "Zn", "Zn", "Zn", "Zn", "Zn", "Zn", "Zn", "Zn", "Zn", "Zn", "Zn", "Zn", "Zn", "Zn", "Zn", "Zn", "Zn", "Zn", "Zn", "Zn", "Zn", "Zn", "Zn", "Zn", "Zn", "Zn", "Zn", "Zn", "Zn", "Zn", "Zn", "Zn", "Zn", "Zn", "Zn", "Zn"], "cartesian_positions_angstrom": [[2.731, 12.15, -16.347], [2.727, 9.517, -16.345], [2.849, 4.34, -16.178], [7.105, 4.354, -16.173], [7.045, 9.544, -16.165], [4.906, 0.404, -16.757], [4.908, 8.3, -16.755], [0.549, 10.831, -16.536], [7.045, 12.13, -16.168], [0.639, 5.671, -16.392], [0.627, 3.063, -16.661], [0.544, 8.219, -16.853], [0.549, 0.466, -16.834], [4.942, 5.654, -16.792], [2.809, 1.731, -16.075], [4.95, 3.029, -16.724], [7.124, 1.741, -16.037], [2.83, 6.974, -16.08], [7.094, 6.962, -16.053], [4.803, 10.838, -15.706], [2.25, 10.835, -14.016], [2.17, 3.033, -13.916], [6.456, 3.034, -13.879], [2.166, 5.656, -13.92], [6.548, 10.835, -13.797], [6.463, 5.659, -13.863], [0.06, 12.141, -13.739], [6.492, 8.236, -13.798], [2.196, 8.241, -13.803], [2.198, 0.461, -13.826], [0.059, 9.523, -13.775], [0.004, 4.335, -13.836], [4.322, 4.348, -13.528], [4.361, 9.534, -13.2], [4.323, 1.753, -13.297], [0.017, 1.768, -13.278], [4.358, 12.134, -13.21], [4.321, 6.946, -13.383], [0.017, 6.929, -13.266], [6.49, 0.462, -13.795], [2.166, 2.1, -11.555], [2.047, 6.546, -11.548], [6.847, 6.549, -11.48], [6.764, 2.095, -11.512], [3.038, 10.812, -11.303], [5.704, 10.813, -11.293], [2.146, 4.323, -10.003], [2.153, 12.956, -9.927], [6.495, 4.32, -9.99], [2.154, 8.664, -9.927], [6.469, 8.656, -9.888], [6.464, -0.004, -9.888], [-0.001, 4.322, -8.425], [4.317, 4.328, -8.457], [-0.005, 12.952, -8.384], [-0.003, 8.672, -8.381], [4.302, 8.6, -8.365], [4.299, 0.046, -8.363], [4.318, 2.199, -6.868], [4.319, 6.452, -6.867], [4.317, 10.809, -6.877], [0.0, 2.164, -6.883], [0.0, 6.484, -6.884], [8.648, 10.812, -6.853], [6.486, 10.809, -5.35], [6.486, 2.162, -5.35], [6.486, 6.486, -5.35], [2.162, 10.809, -5.35], [2.162, 2.162, -5.35], [2.162, 6.486, -5.35], [6.486, 12.971, -3.822], [6.486, 4.324, -3.822], [6.486, 8.647, -3.822], [2.162, 12.971, -3.822], [2.162, 4.324, -3.822], [2.162, 8.647, -3.822], [0.0, 8.647, -2.293], [0.0, 0.0, -2.293], [0.0, 4.324, -2.293], [4.324, 8.647, -2.293], [4.324, 0.0, -2.293], [4.324, 4.324, -2.293], [0.0, 10.809, -0.764], [0.0, 2.162, -0.764], [0.0, 6.486, -0.764], [4.324, 10.809, -0.764], [4.324, 2.162, -0.764], [4.324, 6.486, -0.764], [2.162, 6.486, 0.764], [2.162, 10.809, 0.764], [2.162, 2.162, 0.764], [6.486, 6.486, 0.764], [6.486, 10.809, 0.764], [6.486, 2.162, 0.764], [2.162, 8.647, 2.293], [2.162, 12.971, 2.293], [2.162, 4.324, 2.293], [6.486, 8.647, 2.293], [6.486, 12.971, 2.293], [6.486, 4.324, 2.293], [4.324, 4.324, 3.822], [4.324, 8.647, 3.822], [4.324, 0.0, 3.822], [8.647, 4.324, 3.822], [8.647, 8.647, 3.822], [8.647, 0.0, 3.822], [4.324, 6.486, 5.35], [4.324, 10.809, 5.35], [4.324, 2.162, 5.35], [8.647, 6.486, 5.35], [8.647, 10.809, 5.35], [8.647, 2.162, 5.35], [6.488, 2.162, 6.874], [6.486, 6.485, 6.864], [6.486, 10.81, 6.864], [2.165, 2.162, 6.875], [2.163, 6.485, 6.865], [2.163, 10.81, 6.865], [2.173, 8.648, 8.37], [6.496, 8.648, 8.368], [2.189, 12.968, 8.402], [6.512, 12.967, 8.4], [2.189, 4.327, 8.403], [6.512, 4.328, 8.4], [8.658, 8.647, 9.879], [4.337, 8.646, 9.881], [4.358, 12.956, 9.916], [0.032, 12.957, 9.916], [0.032, 4.339, 9.917], [4.358, 4.34, 9.917], [8.685, 10.788, 11.449], [4.363, 10.79, 11.45], [4.32, 2.162, 11.447], [8.642, 2.162, 11.447], [8.685, 6.507, 11.451], [4.364, 6.505, 11.454], [6.506, 9.986, 12.813], [2.184, 9.973, 12.803], [2.183, 7.327, 12.804], [6.508, 7.315, 12.815], [6.462, 2.163, 13.012], [2.144, 2.167, 13.009], [7.314, 8.654, 14.816], [2.988, 8.653, 14.812], [7.34, 11.252, 15.092], [3.015, 11.256, 15.076], [7.357, 3.485, 15.096], [3.034, 3.483, 15.104], [7.357, 0.851, 15.1], [3.034, 0.854, 15.106], [3.015, 6.051, 15.082], [7.339, 6.056, 15.099], [5.176, 4.772, 15.338], [0.851, 4.771, 15.301], [0.851, 12.536, 15.305], [5.175, 12.534, 15.337], [0.816, 7.364, 15.404], [5.137, 7.364, 15.4], [5.138, 9.945, 15.395], [5.188, 2.169, 15.344], [0.817, 9.944, 15.405], [0.856, 2.168, 15.312], [6.021, 8.656, 17.526], [1.693, 8.654, 17.536], [5.985, 3.465, 17.613], [1.65, 0.872, 17.586], [5.984, 0.872, 17.61], [1.649, 3.465, 17.583], [5.978, 6.055, 17.674], [5.979, 11.253, 17.672], [1.648, 6.055, 17.665], [1.646, 11.252, 17.665], [3.823, 2.169, 18.126], [8.164, 2.168, 18.161], [3.833, 9.944, 18.17], [8.151, 9.945, 18.173], [8.153, 12.55, 18.173], [8.153, 4.759, 18.173], [3.819, 4.756, 18.133], [8.152, 7.364, 18.17], [3.819, 12.552, 18.131], [3.833, 7.363, 18.174], [7.207, 0.873, 20.323], [2.886, 0.879, 20.319], [0.759, 2.169, 20.954], [7.203, 3.462, 20.32], [5.084, 2.168, 20.993], [2.89, 3.458, 20.319], [0.76, 4.755, 20.899], [7.224, 6.063, 20.362], [5.082, 4.759, 20.91], [2.896, 6.053, 20.34], [0.766, 7.351, 20.92], [7.224, 8.654, 20.379], [5.084, 7.356, 20.856], [2.884, 8.654, 20.341], [0.765, 9.957, 20.895], [7.224, 11.246, 20.365], [5.085, 9.951, 20.891], [2.893, 11.254, 20.332], [0.761, 12.552, 20.921], [5.081, 12.548, 20.883], [7.546, 12.539, 22.985], [3.231, 12.552, 22.963], [1.068, 0.874, 23.547], [7.518, 2.167, 22.902], [5.41, 0.87, 23.601], [3.219, 2.169, 23.008], [1.065, 3.462, 23.542], [7.544, 4.769, 22.964], [5.413, 3.464, 23.61], [3.234, 4.755, 22.987], [1.115, 6.049, 23.541], [7.567, 7.358, 23.035], [5.423, 6.057, 23.568], [3.246, 7.351, 22.949], [1.128, 8.655, 23.585], [7.565, 9.95, 23.025], [5.41, 8.652, 23.558], [3.246, 9.955, 22.964], [1.116, 11.257, 23.54], [5.42, 11.252, 23.569], [6.842, 0.876, 26.473], [2.494, 0.873, 26.463], [0.317, 2.169, 25.782], [6.833, 3.46, 26.411], [4.627, 2.165, 25.809], [2.484, 3.464, 26.498], [0.295, 4.754, 25.737], [6.837, 6.063, 26.55], [4.626, 4.759, 25.786], [2.492, 6.052, 26.428], [0.292, 7.35, 25.744], [6.831, 8.651, 26.4], [4.653, 7.358, 25.821], [2.48, 8.653, 26.284], [0.294, 9.956, 25.747], [6.837, 11.241, 26.546], [4.655, 9.946, 25.822], [2.498, 11.256, 26.438], [0.291, 12.549, 25.734], [4.636, 12.551, 25.79]]}}, {"contact_face": "(0001)", "contact_strains_percent": [4.0, 0.1], "area_angstrom2": 93.5, "formula": "Te40Zn135", "electron_barrier_eV": 0.9, "hole_barrier_eV": 1.06, "interface_energy_J_per_m2": 0.64, "k_mesh": [4, 4, 1], "largest_force_eV_per_angstrom": 0.044, "relaxation_settled": true, "thickest_mixed_layer_angstrom": 0.0, "contact_atoms": 90, "contact_atoms_over_3.6_angstrom_from_the_semiconductors": 61, "structure_from_the_learned_potential": {"lattice_angstrom": [[4.324, 8.647, 0.0], [-8.647, 4.324, 0.0], [1.071, -2.197, 40.096]], "species": ["Zn", "Zn", "Zn", "Zn", "Zn", "Zn", "Zn", "Zn", "Zn", "Zn", "Zn", "Zn", "Zn", "Zn", "Zn", "Zn", "Zn", "Zn", "Zn", "Zn", "Zn", "Zn", "Zn", "Zn", "Zn", "Zn", "Zn", "Zn", "Zn", "Zn", "Zn", "Zn", "Zn", "Zn", "Zn", "Te", "Te", "Te", "Te", "Te", "Zn", "Zn", "Zn", "Zn", "Zn", "Te", "Te", "Te", "Te", "Te", "Zn", "Zn", "Zn", "Zn", "Zn", "Te", "Te", "Te", "Te", "Te", "Zn", "Zn", "Zn", "Zn", "Zn", "Te", "Te", "Te", "Te", "Te", "Zn", "Zn", "Zn", "Zn", "Zn", "Te", "Te", "Te", "Te", "Te", "Zn", "Zn", "Zn", "Zn", "Zn", "Te", "Te", "Te", "Te", "Te", "Zn", "Zn", "Zn", "Zn", "Zn", "Te", "Te", "Te", "Te", "Te", "Zn", "Zn", "Zn", "Zn", "Zn", "Te", "Te", "Te", "Te", "Te", "Zn", "Zn", "Zn", "Zn", "Zn", "Zn", "Zn", "Zn", "Zn", "Zn", "Zn", "Zn", "Zn", "Zn", "Zn", "Zn", "Zn", "Zn", "Zn", "Zn", "Zn", "Zn", "Zn", "Zn", "Zn", "Zn", "Zn", "Zn", "Zn", "Zn", "Zn", "Zn", "Zn", "Zn", "Zn", "Zn", "Zn", "Zn", "Zn", "Zn", "Zn", "Zn", "Zn", "Zn", "Zn", "Zn", "Zn", "Zn", "Zn", "Zn", "Zn", "Zn", "Zn", "Zn", "Zn", "Zn", "Zn", "Zn", "Zn", "Zn", "Zn", "Zn", "Zn", "Zn", "Zn"], "cartesian_positions_angstrom": [[-3.515, 9.87, -15.951], [-0.576, 1.26, -15.976], [-7.226, 3.827, -15.96], [-6.665, 6.421, -15.958], [1.12, 9.036, -15.93], [3.138, 7.292, -15.94], [-2.607, 2.985, -15.923], [-0.032, 3.832, -15.909], [0.518, 6.425, -15.908], [-1.511, 8.161, -15.885], [-4.632, 4.694, -15.88], [-6.102, 9.029, -15.888], [-2.058, 5.555, -15.876], [-4.073, 7.273, -15.87], [-0.871, 10.758, -15.859], [-2.056, 1.549, -13.768], [-2.542, 11.008, -13.745], [1.606, 7.664, -13.692], [-0.926, 6.77, -13.655], [-5.591, 7.651, -13.672], [-6.234, 4.928, -13.649], [-5.024, 10.196, -13.599], [4.203, 8.469, -13.612], [-3.679, 5.85, -13.565], [0.424, 2.419, -13.568], [0.988, 5.003, -13.559], [-0.42, 9.323, -13.54], [-3.038, 8.441, -13.429], [-1.552, 4.17, -13.427], [-4.164, 3.319, -13.418], [-6.433, 6.462, -11.559], [2.08, 6.436, -11.529], [-2.261, 6.501, -11.496], [-1.314, 10.818, -11.484], [-2.914, 2.217, -11.434], [2.127, 8.654, -10.009], [-6.447, 4.307, -9.981], [-2.126, 8.678, -9.949], [-6.478, 8.616, -9.947], [-2.183, 4.346, -9.916], [4.314, 8.648, -8.458], [-4.298, 8.683, -8.4], [0.024, 8.614, -8.38], [0.003, 4.299, -8.389], [-4.343, 4.362, -8.36], [0.001, 10.808, -6.887], [-4.322, 6.523, -6.872], [-4.328, 10.837, -6.896], [0.002, 2.138, -6.896], [0.003, 6.461, -6.874], [2.162, 6.486, -5.35], [-2.162, 2.162, -5.35], [-2.162, 6.486, -5.35], [-2.162, 10.809, -5.35], [-6.486, 6.486, -5.35], [2.162, 8.647, -3.822], [-2.162, 4.324, -3.822], [-2.162, 8.647, -3.822], [-6.486, 4.324, -3.822], [-6.486, 8.647, -3.822], [-4.324, 8.647, -2.293], [0.0, 0.0, -2.293], [0.0, 4.324, -2.293], [0.0, 8.647, -2.293], [-4.324, 4.324, -2.293], [-4.324, 10.809, -0.764], [0.0, 2.162, -0.764], [0.0, 6.486, -0.764], [0.0, 10.809, -0.764], [-4.324, 6.486, -0.764], [-2.162, 6.486, 0.764], [-2.162, 10.809, 0.764], [-6.486, 6.486, 0.764], [2.162, 6.486, 0.764], [-2.162, 2.162, 0.764], [-2.162, 8.647, 2.293], [-6.486, 4.324, 2.293], [-6.486, 8.647, 2.293], [2.162, 8.647, 2.293], [-2.162, 4.324, 2.293], [0.0, 4.324, 3.822], [0.0, 8.647, 3.822], [-4.324, 4.324, 3.822], [-4.324, 8.647, 3.822], [-8.647, 4.324, 3.822], [0.0, 6.486, 5.35], [0.0, 10.809, 5.35], [-4.324, 6.486, 5.35], [-4.324, 10.809, 5.35], [0.0, 2.162, 5.35], [-6.485, 6.479, 6.866], [2.162, 6.476, 6.868], [-2.164, 2.16, 6.859], [-2.16, 6.482, 6.86], [-2.161, 10.814, 6.867], [-2.171, 4.319, 8.393], [-2.141, 8.643, 8.4], [-6.47, 8.635, 8.411], [2.144, 8.646, 8.403], [-6.498, 4.323, 8.42], [-0.006, 4.296, 9.885], [-4.289, 8.622, 9.905], [-4.327, 4.327, 9.914], [4.293, 8.66, 9.91], [-0.0, 8.652, 9.936], [0.02, 6.442, 11.452], [-4.344, 10.798, 11.447], [0.001, 2.165, 11.486], [-4.282, 6.479, 11.494], [-4.349, 2.181, 11.491], [2.181, 6.02, 13.008], [-2.225, 11.147, 13.024], [-2.086, 6.31, 13.078], [-6.453, 6.614, 13.073], [-2.183, 2.258, 13.067], [1.594, 4.219, 14.839], [-5.629, 4.261, 14.898], [-3.89, 12.014, 15.052], [-3.08, 5.022, 15.111], [2.752, 9.404, 15.124], [-0.398, 5.97, 15.125], [-0.97, 3.404, 15.114], [0.152, 8.546, 15.145], [-4.452, 9.407, 15.146], [-4.974, 6.847, 15.203], [-2.431, 7.729, 15.2], [-3.636, 2.476, 15.21], [-7.694, 5.929, 15.228], [-1.853, 10.263, 15.314], [2.191, 6.878, 15.337], [-7.112, 4.527, 17.39], [0.082, 4.529, 17.389], [-2.514, 3.68, 17.421], [-6.559, 7.134, 17.447], [-4.553, 5.392, 17.443], [-6.006, 9.7, 17.46], [-0.514, 1.944, 17.456], [-5.112, 2.819, 17.459], [-3.406, 10.599, 17.472], [1.234, 9.723, 17.486], [-1.961, 6.251, 17.49], [0.625, 7.117, 17.497], [-3.974, 7.985, 17.5], [-1.39, 8.839, 17.5], [3.246, 8.006, 17.501], [-2.43, 7.686, 19.734], [-3.001, 5.096, 19.709], [-3.56, 2.509, 19.724], [0.185, 8.558, 19.714], [-4.455, 9.429, 19.697], [-5.029, 6.82, 19.721], [-5.597, 4.233, 19.662], [-1.841, 10.286, 19.714], [2.177, 6.818, 19.749], [1.603, 4.228, 19.676], [-7.61, 5.969, 19.707], [-3.845, 12.026, 19.672], [-0.414, 5.958, 19.707], [-0.986, 3.369, 19.677], [2.765, 9.426, 19.716], [-1.356, 8.849, 21.912], [-1.954, 6.246, 21.976], [-2.51, 3.668, 21.943], [1.233, 9.713, 21.986], [-3.387, 10.577, 21.927], [-3.974, 7.991, 21.919], [-4.539, 5.392, 21.935], [-5.101, 2.802, 21.916], [3.255, 7.989, 21.898], [-5.999, 9.711, 21.945], [-6.558, 7.13, 21.958], [-7.122, 4.537, 21.9], [0.634, 7.126, 21.981], [0.065, 4.525, 21.905], [-0.501, 1.941, 21.949]]}, "structure_relaxed_in_r2scan": {"lattice_angstrom": [[4.324, 8.647, 0.0], [-8.647, 4.324, 0.0], [1.087, -2.147, 40.034]], "species": ["Zn", "Zn", "Zn", "Zn", "Zn", "Zn", "Zn", "Zn", "Zn", "Zn", "Zn", "Zn", "Zn", "Zn", "Zn", "Zn", "Zn", "Zn", "Zn", "Zn", "Zn", "Zn", "Zn", "Zn", "Zn", "Zn", "Zn", "Zn", "Zn", "Zn", "Zn", "Zn", "Zn", "Zn", "Zn", "Te", "Te", "Te", "Te", "Te", "Zn", "Zn", "Zn", "Zn", "Zn", "Te", "Te", "Te", "Te", "Te", "Zn", "Zn", "Zn", "Zn", "Zn", "Te", "Te", "Te", "Te", "Te", "Zn", "Zn", "Zn", "Zn", "Zn", "Te", "Te", "Te", "Te", "Te", "Zn", "Zn", "Zn", "Zn", "Zn", "Te", "Te", "Te", "Te", "Te", "Zn", "Zn", "Zn", "Zn", "Zn", "Te", "Te", "Te", "Te", "Te", "Zn", "Zn", "Zn", "Zn", "Zn", "Te", "Te", "Te", "Te", "Te", "Zn", "Zn", "Zn", "Zn", "Zn", "Te", "Te", "Te", "Te", "Te", "Zn", "Zn", "Zn", "Zn", "Zn", "Zn", "Zn", "Zn", "Zn", "Zn", "Zn", "Zn", "Zn", "Zn", "Zn", "Zn", "Zn", "Zn", "Zn", "Zn", "Zn", "Zn", "Zn", "Zn", "Zn", "Zn", "Zn", "Zn", "Zn", "Zn", "Zn", "Zn", "Zn", "Zn", "Zn", "Zn", "Zn", "Zn", "Zn", "Zn", "Zn", "Zn", "Zn", "Zn", "Zn", "Zn", "Zn", "Zn", "Zn", "Zn", "Zn", "Zn", "Zn", "Zn", "Zn", "Zn", "Zn", "Zn", "Zn", "Zn", "Zn", "Zn", "Zn", "Zn", "Zn"], "cartesian_positions_angstrom": [[-3.495, 9.855, -15.929], [-0.61, 1.214, -15.948], [-7.239, 3.803, -15.957], [-6.674, 6.396, -15.937], [1.093, 9.019, -15.924], [3.134, 7.27, -15.903], [-2.635, 2.946, -15.92], [-0.046, 3.799, -15.906], [0.535, 6.404, -15.899], [-1.51, 8.125, -15.899], [-4.651, 4.656, -15.923], [-6.105, 9.005, -15.871], [-2.078, 5.509, -15.878], [-4.06, 7.242, -15.88], [-0.893, 10.741, -15.847], [-2.106, 1.506, -13.702], [-2.515, 10.984, -13.656], [1.58, 7.621, -13.667], [-0.968, 6.697, -13.656], [-5.587, 7.596, -13.68], [-6.22, 4.904, -13.673], [-5.022, 10.165, -13.593], [4.199, 8.43, -13.671], [-3.654, 5.785, -13.578], [0.43, 2.364, -13.574], [0.994, 4.975, -13.578], [-0.464, 9.268, -13.612], [-3.036, 8.403, -13.57], [-1.556, 4.082, -13.577], [-4.187, 3.232, -13.356], [-6.424, 6.475, -11.537], [2.13, 6.442, -11.51], [-2.35, 6.568, -11.49], [-1.221, 10.833, -11.359], [-3.017, 2.241, -11.293], [2.144, 8.66, -9.988], [-6.457, 4.342, -9.967], [-2.122, 8.709, -9.93], [-6.469, 8.633, -9.937], [-2.151, 4.4, -9.93], [4.32, 8.672, -8.453], [-4.288, 8.697, -8.398], [0.032, 8.619, -8.382], [0.004, 4.328, -8.392], [-4.317, 4.39, -8.391], [0.003, 10.828, -6.893], [-4.321, 6.534, -6.865], [-4.326, 10.85, -6.887], [-0.0, 2.16, -6.888], [0.007, 6.476, -6.858], [2.162, 6.486, -5.35], [-2.162, 2.162, -5.35], [-2.162, 6.486, -5.35], [-2.162, 10.809, -5.35], [-6.486, 6.486, -5.35], [2.162, 8.647, -3.822], [-2.162, 4.324, -3.822], [-2.162, 8.647, -3.822], [-6.486, 4.324, -3.822], [-6.486, 8.647, -3.822], [-4.324, 8.647, -2.293], [0.0, 0.0, -2.293], [0.0, 4.324, -2.293], [0.0, 8.647, -2.293], [-4.324, 4.324, -2.293], [-4.324, 10.809, -0.764], [0.0, 2.162, -0.764], [0.0, 6.486, -0.764], [0.0, 10.809, -0.764], [-4.324, 6.486, -0.764], [-2.162, 6.486, 0.764], [-2.162, 10.809, 0.764], [-6.486, 6.486, 0.764], [2.162, 6.486, 0.764], [-2.162, 2.162, 0.764], [-2.162, 8.647, 2.293], [-6.486, 4.324, 2.293], [-6.486, 8.647, 2.293], [2.162, 8.647, 2.293], [-2.162, 4.324, 2.293], [0.0, 4.324, 3.822], [0.0, 8.647, 3.822], [-4.324, 4.324, 3.822], [-4.324, 8.647, 3.822], [-8.647, 4.324, 3.822], [0.0, 6.486, 5.35], [0.0, 10.809, 5.35], [-4.324, 6.486, 5.35], [-4.324, 10.809, 5.35], [0.0, 2.162, 5.35], [-6.488, 6.495, 6.891], [2.159, 6.466, 6.888], [-2.166, 2.158, 6.874], [-2.161, 6.487, 6.868], [-2.162, 10.826, 6.877], [-2.207, 4.327, 8.387], [-2.15, 8.654, 8.386], [-6.492, 8.643, 8.44], [2.123, 8.645, 8.406], [-6.518, 4.328, 8.425], [-0.069, 4.325, 9.916], [-4.273, 8.639, 9.93], [-4.353, 4.338, 9.944], [4.264, 8.633, 9.934], [-0.026, 8.671, 9.961], [-0.042, 6.477, 11.473], [-4.37, 10.792, 11.478], [-0.063, 2.158, 11.463], [-4.332, 6.496, 11.509], [-4.363, 2.199, 11.515], [2.122, 5.504, 12.781], [-2.25, 11.152, 13.04], [-2.154, 6.344, 13.077], [-6.535, 7.249, 12.849], [-2.181, 2.162, 13.077], [1.597, 4.26, 14.899], [-5.592, 4.214, 15.038], [-3.837, 12.034, 15.1], [-3.049, 5.048, 15.149], [2.803, 9.376, 15.101], [-0.391, 5.967, 15.181], [-0.949, 3.389, 15.189], [0.199, 8.529, 15.228], [-4.421, 9.428, 15.239], [-5.008, 6.826, 15.228], [-2.424, 7.734, 15.226], [-3.575, 2.484, 15.249], [-7.582, 5.958, 15.149], [-1.8, 10.236, 15.296], [2.233, 6.838, 15.197], [-7.104, 4.534, 17.412], [0.102, 4.519, 17.468], [-2.485, 3.66, 17.465], [-6.543, 7.13, 17.475], [-4.523, 5.396, 17.477], [-5.979, 9.7, 17.451], [-0.478, 1.929, 17.408], [-5.103, 2.815, 17.466], [-3.372, 10.59, 17.453], [1.258, 9.707, 17.478], [-1.927, 6.243, 17.474], [0.684, 7.104, 17.504], [-3.954, 7.986, 17.509], [-1.346, 8.822, 17.518], [3.271, 7.983, 17.454], [-2.42, 7.708, 19.7], [-2.984, 5.102, 19.713], [-3.572, 2.512, 19.684], [0.197, 8.56, 19.709], [-4.434, 9.434, 19.703], [-5.007, 6.836, 19.733], [-5.592, 4.255, 19.668], [-1.828, 10.297, 19.674], [2.216, 6.832, 19.718], [1.632, 4.245, 19.688], [-7.603, 5.974, 19.686], [-3.846, 12.025, 19.653], [-0.393, 5.967, 19.698], [-0.967, 3.374, 19.695], [2.786, 9.438, 19.656], [-1.358, 8.859, 21.881], [-1.928, 6.261, 21.906], [-2.509, 3.67, 21.9], [1.243, 9.719, 21.914], [-3.375, 10.587, 21.875], [-3.94, 7.999, 21.92], [-4.534, 5.397, 21.924], [-5.097, 2.804, 21.879], [3.262, 7.996, 21.869], [-5.973, 9.726, 21.93], [-6.543, 7.132, 21.936], [-7.122, 4.535, 21.888], [0.656, 7.139, 21.93], [0.088, 4.528, 21.914], [-0.499, 1.934, 21.88]]}}, {"contact_face": "(10-10)", "contact_strains_percent": [6.0, -6.6], "area_angstrom2": 74.8, "formula": "Te32Zn108", "electron_barrier_eV": 1.03, "hole_barrier_eV": 0.92, "interface_energy_J_per_m2": 0.85, "k_mesh": [4, 4, 1], "largest_force_eV_per_angstrom": 0.075, "relaxation_settled": true, "thickest_mixed_layer_angstrom": 0.0, "contact_atoms": 72, "contact_atoms_over_3.6_angstrom_from_the_semiconductors": 52, "structure_from_the_learned_potential": {"lattice_angstrom": [[-8.647, 0.0, 0.0], [-4.324, -8.647, 0.0], [-0.638, -1.192, 40.145]], "species": ["Zn", "Zn", "Zn", "Zn", "Zn", "Zn", "Zn", "Zn", "Zn", "Zn", "Zn", "Zn", "Zn", "Zn", "Zn", "Zn", "Zn", "Zn", "Zn", "Zn", "Zn", "Zn", "Zn", "Zn", "Zn", "Zn", "Zn", "Zn", "Te", "Te", "Te", "Te", "Zn", "Zn", "Zn", "Zn", "Te", "Te", "Te", "Te", "Zn", "Zn", "Zn", "Zn", "Te", "Te", "Te", "Te", "Zn", "Zn", "Zn", "Zn", "Te", "Te", "Te", "Te", "Zn", "Zn", "Zn", "Zn", "Te", "Te", "Te", "Te", "Zn", "Zn", "Zn", "Zn", "Te", "Te", "Te", "Te", "Zn", "Zn", "Zn", "Zn", "Te", "Te", "Te", "Te", "Zn", "Zn", "Zn", "Zn", "Te", "Te", "Te", "Te", "Zn", "Zn", "Zn", "Zn", "Zn", "Zn", "Zn", "Zn", "Zn", "Zn", "Zn", "Zn", "Zn", "Zn", "Zn", "Zn", "Zn", "Zn", "Zn", "Zn", "Zn", "Zn", "Zn", "Zn", "Zn", "Zn", "Zn", "Zn", "Zn", "Zn", "Zn", "Zn", "Zn", "Zn", "Zn", "Zn", "Zn", "Zn", "Zn", "Zn", "Zn", "Zn", "Zn", "Zn", "Zn", "Zn", "Zn", "Zn", "Zn", "Zn", "Zn", "Zn"], "cartesian_positions_angstrom": [[-6.934, -3.924, -16.055], [-2.609, -0.986, -16.073], [-2.698, -3.848, -15.992], [-7.001, -0.899, -15.948], [-4.833, -8.1, -15.866], [-11.237, -6.838, -15.98], [-9.152, -5.295, -15.881], [-7.038, -6.736, -15.9], [-9.106, -2.484, -16.011], [-4.814, -2.312, -15.894], [-4.78, -5.442, -15.873], [-9.073, -8.256, -15.51], [-6.465, -2.458, -13.865], [-10.772, -5.261, -13.774], [-2.072, -2.429, -13.866], [-6.509, -8.273, -13.721], [-8.603, -1.016, -13.601], [-6.428, -5.181, -13.707], [-4.246, -3.843, -13.624], [-10.792, -8.246, -13.548], [-8.602, -3.826, -13.545], [-8.603, -6.652, -13.293], [-4.322, -6.773, -13.298], [-4.294, -1.088, -13.164], [-6.469, -6.596, -11.61], [-10.83, -6.537, -11.573], [-5.957, -2.108, -11.444], [-2.681, -2.149, -11.446], [-6.438, -4.349, -10.026], [-10.835, -4.347, -10.002], [-10.794, -8.628, -9.896], [-2.173, -0.002, -9.914], [-8.624, -4.297, -8.465], [-4.327, -4.355, -8.405], [-8.651, -0.017, -8.367], [-8.64, -8.607, -8.338], [-4.324, -6.498, -6.871], [-8.645, -6.43, -6.879], [-8.646, -2.178, -6.882], [-4.324, -2.172, -6.894], [-6.486, -2.162, -5.35], [-2.162, -2.162, -5.35], [-6.486, -6.486, -5.35], [-10.809, -6.486, -5.35], [-6.486, 0.0, -3.822], [-2.162, 0.0, -3.822], [-6.486, -4.324, -3.822], [-10.809, -4.324, -3.822], [-4.324, -4.324, -2.293], [-8.647, -4.324, -2.293], [0.0, 0.0, -2.293], [-4.324, 0.0, -2.293], [-4.324, -2.162, -0.764], [-8.647, -2.162, -0.764], [-4.324, -6.486, -0.764], [-8.647, -6.486, -0.764], [-10.809, -6.486, 0.764], [-6.486, -6.486, 0.764], [-6.486, -2.162, 0.764], [-2.162, -2.162, 0.764], [-10.809, -4.324, 2.293], [-6.486, -4.324, 2.293], [-6.486, 0.0, 2.293], [-2.162, 0.0, 2.293], [-8.647, -8.647, 3.822], [-4.324, -8.647, 3.822], [-4.324, -4.324, 3.822], [-8.647, -4.324, 3.822], [-8.647, -6.486, 5.35], [-4.324, -6.486, 5.35], [-4.324, -2.162, 5.35], [-8.647, -2.162, 5.35], [-2.162, -2.15, 6.869], [-6.486, -2.152, 6.865], [-10.81, -6.496, 6.867], [-6.486, -6.503, 6.864], [-6.489, -4.33, 8.365], [-10.809, -4.324, 8.377], [-6.492, -0.002, 8.435], [-6.488, -8.647, 8.443], [-4.333, -4.329, 9.858], [-8.636, -4.326, 9.869], [-8.654, -8.647, 9.961], [-8.649, -0.004, 9.963], [-4.321, -2.222, 11.469], [-4.319, -6.434, 11.473], [-8.65, -6.435, 11.485], [-8.659, -2.218, 11.481], [-10.784, -5.74, 12.969], [-2.145, -2.911, 12.961], [-6.468, -2.657, 13.0], [-6.461, -6.006, 13.013], [-5.849, -4.326, 14.867], [-3.735, -0.014, 14.944], [-10.208, -7.314, 15.101], [-3.763, -5.962, 15.043], [-8.072, -2.808, 15.067], [-10.233, -4.325, 14.995], [-1.568, -1.362, 15.105], [-8.078, -5.843, 15.086], [-12.389, -8.667, 15.042], [-5.91, -1.334, 15.186], [-3.766, -2.733, 15.057], [-5.923, -7.341, 15.204], [-4.383, -4.362, 17.162], [-8.698, -7.238, 17.399], [-6.53, -2.954, 17.408], [-10.883, -5.801, 17.404], [-8.688, -1.508, 17.417], [-8.752, -4.317, 17.237], [-6.584, -5.711, 17.353], [-2.267, -2.874, 17.333], [-2.209, -0.064, 17.456], [-10.908, -8.593, 17.408], [-4.43, -7.162, 17.414], [-4.422, -1.414, 17.401], [-5.861, -1.464, 19.649], [-8.025, -5.802, 19.588], [-3.737, -2.953, 19.539], [-5.848, -7.198, 19.659], [-8.042, -0.033, 19.588], [-10.177, -4.351, 19.531], [-5.843, -4.421, 19.629], [-3.686, -0.023, 19.642], [-3.663, -5.785, 19.663], [-1.539, -1.536, 19.658], [-8.003, -2.957, 19.623], [-10.166, -7.26, 19.688], [-4.748, -2.157, 21.974], [-6.955, -6.591, 21.961], [-2.624, -3.659, 21.852], [-4.744, -7.964, 21.95], [-6.945, -0.789, 21.938], [-9.078, -5.049, 21.884], [-4.827, -5.095, 22.034], [-2.594, -0.699, 21.949], [-11.247, -6.504, 21.995], [-9.129, -2.195, 22.01], [-6.916, -3.567, 21.945], [-9.139, -8.004, 22.062]]}, "structure_relaxed_in_r2scan": {"lattice_angstrom": [[-8.647, 0.0, 0.0], [-4.324, -8.647, 0.0], [-0.548, -1.089, 40.127]], "species": ["Zn", "Zn", "Zn", "Zn", "Zn", "Zn", "Zn", "Zn", "Zn", "Zn", "Zn", "Zn", "Zn", "Zn", "Zn", "Zn", "Zn", "Zn", "Zn", "Zn", "Zn", "Zn", "Zn", "Zn", "Zn", "Zn", "Zn", "Zn", "Te", "Te", "Te", "Te", "Zn", "Zn", "Zn", "Zn", "Te", "Te", "Te", "Te", "Zn", "Zn", "Zn", "Zn", "Te", "Te", "Te", "Te", "Zn", "Zn", "Zn", "Zn", "Te", "Te", "Te", "Te", "Zn", "Zn", "Zn", "Zn", "Te", "Te", "Te", "Te", "Zn", "Zn", "Zn", "Zn", "Te", "Te", "Te", "Te", "Zn", "Zn", "Zn", "Zn", "Te", "Te", "Te", "Te", "Zn", "Zn", "Zn", "Zn", "Te", "Te", "Te", "Te", "Zn", "Zn", "Zn", "Zn", "Zn", "Zn", "Zn", "Zn", "Zn", "Zn", "Zn", "Zn", "Zn", "Zn", "Zn", "Zn", "Zn", "Zn", "Zn", "Zn", "Zn", "Zn", "Zn", "Zn", "Zn", "Zn", "Zn", "Zn", "Zn", "Zn", "Zn", "Zn", "Zn", "Zn", "Zn", "Zn", "Zn", "Zn", "Zn", "Zn", "Zn", "Zn", "Zn", "Zn", "Zn", "Zn", "Zn", "Zn", "Zn", "Zn", "Zn", "Zn"], "cartesian_positions_angstrom": [[-7.065, -3.893, -16.031], [-2.718, -1.039, -15.898], [-2.76, -3.92, -15.974], [-7.064, -1.02, -15.921], [-4.899, -8.214, -15.821], [-11.378, -6.834, -15.861], [-9.212, -5.38, -15.855], [-7.079, -6.817, -15.897], [-9.234, -2.475, -15.958], [-4.889, -2.416, -15.772], [-4.908, -5.41, -15.872], [-9.194, -8.252, -15.635], [-6.486, -2.528, -13.704], [-10.76, -5.299, -13.695], [-2.105, -2.527, -13.704], [-6.498, -8.323, -13.657], [-8.631, -1.099, -13.541], [-6.478, -5.265, -13.743], [-4.28, -3.965, -13.653], [-10.802, -8.352, -13.551], [-8.618, -3.892, -13.601], [-8.634, -6.794, -13.28], [-4.312, -6.811, -13.313], [-4.277, -1.168, -13.238], [-6.434, -6.598, -11.6], [-10.814, -6.591, -11.549], [-5.618, -2.107, -11.267], [-2.943, -2.142, -11.283], [-6.427, -4.357, -10.019], [-10.819, -4.37, -9.98], [-10.804, -8.638, -9.869], [-2.158, 0.017, -9.89], [-8.619, -4.297, -8.482], [-4.317, -4.373, -8.408], [-8.654, -0.001, -8.358], [-8.637, -8.582, -8.347], [-4.322, -6.49, -6.852], [-8.642, -6.427, -6.867], [-8.644, -2.179, -6.887], [-4.321, -2.169, -6.898], [-6.486, -2.162, -5.35], [-2.162, -2.162, -5.35], [-6.486, -6.486, -5.35], [-10.809, -6.486, -5.35], [-6.486, 0.0, -3.822], [-2.162, 0.0, -3.822], [-6.486, -4.324, -3.822], [-10.809, -4.324, -3.822], [-4.324, -4.324, -2.293], [-8.647, -4.324, -2.293], [0.0, 0.0, -2.293], [-4.324, 0.0, -2.293], [-4.324, -2.162, -0.764], [-8.647, -2.162, -0.764], [-4.324, -6.486, -0.764], [-8.647, -6.486, -0.764], [-10.809, -6.486, 0.764], [-6.486, -6.486, 0.764], [-6.486, -2.162, 0.764], [-2.162, -2.162, 0.764], [-10.809, -4.324, 2.293], [-6.486, -4.324, 2.293], [-6.486, 0.0, 2.293], [-2.162, 0.0, 2.293], [-8.647, -8.647, 3.822], [-4.324, -8.647, 3.822], [-4.324, -4.324, 3.822], [-8.647, -4.324, 3.822], [-8.647, -6.486, 5.35], [-4.324, -6.486, 5.35], [-4.324, -2.162, 5.35], [-8.647, -2.162, 5.35], [-2.161, -2.151, 6.88], [-6.485, -2.146, 6.879], [-10.809, -6.502, 6.88], [-6.485, -6.504, 6.88], [-6.486, -4.324, 8.37], [-10.81, -4.328, 8.373], [-6.472, -0.001, 8.455], [-6.476, -8.652, 8.452], [-4.327, -4.326, 9.878], [-8.646, -4.328, 9.871], [-8.635, -8.656, 9.999], [-8.634, -0.003, 9.988], [-4.345, -2.228, 11.498], [-4.307, -6.433, 11.481], [-8.628, -6.431, 11.486], [-8.662, -2.222, 11.476], [-10.783, -5.673, 12.902], [-2.165, -2.984, 12.905], [-6.512, -2.947, 12.933], [-6.459, -5.742, 12.933], [-5.847, -4.339, 14.933], [-3.761, -0.018, 15.069], [-10.245, -7.303, 15.04], [-3.77, -5.919, 15.08], [-8.077, -2.797, 15.107], [-10.187, -4.33, 14.94], [-1.593, -1.384, 15.063], [-8.086, -5.891, 15.077], [-12.408, -8.678, 15.08], [-5.919, -1.356, 15.084], [-3.766, -2.771, 15.103], [-5.918, -7.337, 15.052], [-4.414, -4.326, 17.24], [-8.756, -7.197, 17.397], [-6.568, -2.885, 17.336], [-10.902, -5.751, 17.34], [-8.75, -1.434, 17.405], [-8.728, -4.323, 17.241], [-6.569, -5.762, 17.303], [-2.256, -2.903, 17.333], [-2.26, 0.035, 17.403], [-10.907, -8.636, 17.429], [-4.418, -7.192, 17.421], [-4.412, -1.436, 17.44], [-5.906, -1.433, 19.704], [-8.067, -5.74, 19.554], [-3.788, -2.905, 19.646], [-5.888, -7.151, 19.665], [-8.084, -0.005, 19.647], [-10.245, -4.301, 19.527], [-5.923, -4.328, 19.554], [-3.749, 0.052, 19.641], [-3.735, -5.709, 19.633], [-1.625, -1.45, 19.646], [-8.089, -2.881, 19.616], [-10.238, -7.167, 19.712], [-4.827, -2.115, 22.106], [-7.002, -6.475, 21.946], [-2.664, -3.561, 21.897], [-4.819, -7.89, 21.998], [-6.976, -0.67, 22.004], [-9.142, -4.977, 21.87], [-4.852, -5.004, 21.99], [-2.654, -0.674, 21.973], [-11.303, -6.471, 22.014], [-9.155, -2.11, 21.986], [-6.953, -3.523, 21.912], [-9.156, -7.935, 22.042]]}}], "notes_on_the_results": {"notes": ["the learned potential has this contact's own cell up to 12% from r²SCAN's, so its choice of cells, and the strain energy that the interface energy rests on, are less sure", "the calculated gap is 0.2 to 0.4 eV narrower than the measured one"]}, "run_times": ["structure search with the learned potential PET-MAD, 3 runs (140 to 242 atoms): 563 to 833 s each on 16 vCPUs (AMD EPYC, Intel Xeon).", "r²SCAN relaxation in our DFT code, 2 runs (175 to 242 atoms): 502 to 547 s each on 60 vCPUs (AMD EPYC, Intel Xeon).", "r²SCAN single point in our DFT code (242 atoms): 982 s on 60 vCPUs (AMD EPYC).", "r²SCAN single point in our DFT code, 2 runs (140 to 175 atoms): 180 to 184 s each on 60 vCPUs (AMD EPYC).", "r²SCAN relaxation in our DFT code (140 atoms): 248 s on 16 vCPUs (AMD EPYC)."]}